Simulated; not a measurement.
{"formula": "BaSnS2", "space_group": "P2_1/c", "property": "relaxed structure and ground state", "method": {"name": "BEEF-vdW", "program": "VASP 6.6.1", "in_general": "The crystal is relaxed with density functional theory in VASP, a plane-wave PAW code, using BEEF-vdW, a nonlocal van der Waals functional that was trained on molecules, solids and surfaces, with spin. DFT starts from a learned potential's guess (PET-MAD or PET-OMat) where that lies near the starting structure, and from the starting structure too where the guess goes far. A few collinear magnetic orders are tried wherever a moment survives, and the relaxation keeps the starting symmetry unless such an order lowers it. All this is at 0 K, for perfectly ordered crystals, without zero-point energy, spin–orbit coupling or a Hubbard U. VASP gives the energies, forces and stresses, and our own optimiser moves the atoms and the cell, with the stress corrected for the finite cutoff."}, "values": {"volume_Å3_per_atom": 31.04, "density_g_per_cm3": 4.28, "formation_energy_eV_per_atom": -1.403, "band_gap_eV": 1.72, "least_direct_gap_eV": 1.79, "magnetic_order": "none"}, "structure": {"cell": {"a": 6.228, "b": 12.577, "c": 6.36, "beta": 94.51}, "sites": [["Ba", "4e", 0.0372, 0.1244, 0.2588], ["Sn", "4e", 0.4841, 0.6327, 0.7207], ["S", "4e", 0.0974, 0.1233, 0.7618], ["S", "4e", 0.4576, 0.6615, 0.1318]], "relaxed_in": "BEEF-vdW", "starting_structure": "a measured one from the Crystallography Open Database", "before_relaxation": {"space_group": "P2_1/c", "cell": {"a": 6.085, "b": 12.14, "c": 6.236, "beta": 97.06}, "sites": [["Ba", "4e", 0.0567, 0.1204, 0.2589], ["Sn", "4e", 0.4588, 0.6307, 0.6982], ["S", "4e", 0.1249, 0.1239, 0.7668], ["S", "4e", 0.4301, 0.6619, 0.1084]]}}, "measured": ["Measured at an unlisted temperature: a = 6.085 Å, b = 12.140 Å, c = 6.236 Å and β = 97.06° (Iglesias and Steinfink, Acta Crystallographica B 29, 1480, 1973; COD 2106986). The relaxed volume is 8.6% larger. In the measured cell, the relaxed fractional coordinates put every atom within 0.21 Å of its measured place."], "notes_on_the_results": {"notes": ["Relaxed BaSnS₂: space group P2_1/c, 16 atoms in the primitive cell, 31.04 Å³ per atom, 4.28 g/cm³", "Neighbours: Ba has 6 S at 3.19 to 3.25 Å [BaS₆ octahedron, angles 75 to 113°]. Sn has 3 S (1 at 2.60, 1 at 2.65 and 1 at 2.66 Å) [SnS₃ trigonal pyramid]. S1 has 1 Sn at 2.60 Å and 4 Ba at 3.19 to 3.23 Å. S2 has 2 Sn at 2.65 and 2.66 Å (110° apart) and 2 Ba at 3.20 and 3.25 Å.", "Formation energy: −1.403 eV per atom, from bcc Ba (space group Im-3m), grey Sn (space group Fd-3m) and orthorhombic S₈ (space group Fddd).", "Magnetism: no moments survive from a start with parallel spins.", "Band gap (BEEF-vdW): 1.72 eV, indirect, from a point near k = (0.48, 0, −0.37) to the zone-boundary point k = (0.5, 0, 0). The least direct gap is 1.79 eV, at a point near k = (0.48, 0, −0.37). Here k is in the reciprocal axes of the conventional cell."]}, "run_times": {"this_calculation": ["VASP, BEEF-vdW single point, 2 runs (16 atoms): 92 s (48 k-points) and 2.0 min (12 k-points, spin-polarised, light settings) on 32 vCPUs (Intel Xeon).", "The learned potential PET-OMat, finite-difference Hessian to precondition DFT's relaxation, 2 runs (16 atoms): 9 to 10 s each on 4 vCPUs (AMD EPYC).", "VASP, BEEF-vdW relaxation, 2 runs (16 atoms): 2.5 min (12 k-points, 4 steps) and 6.5 min (48 k-points, 3 steps) on 32 vCPUs.", "VASP, BEEF-vdW single point with band energies (16 atoms, 18 k-points, bands at 131 k-points): 11 min on 32 vCPUs (AMD EPYC).", "Together these used 12 vCPU-hours."]}}